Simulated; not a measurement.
{"formula": "Fr2MoOF5", "space_group": "I4mm", "property": "effective masses", "method": {"name": "r²SCAN+U without spin–orbit coupling or phonons, as the bare bands' conductivity masses, averaged over each edge's carriers at 300 K", "program": "The DFT code and BoltzTraP2 26.3.1"}, "notes": ["A carrier's mass is the harmonic mean over directions.", "The distance to the next band is the least at one k-point, among the states within 0.1 eV of the edge.", "A density-of-states mass is that of one band with both spins which would hold as many carriers.", "Spin–orbit coupling on its heavy atoms can change the masses markedly.", "The moments are held in their order, which a real crystal may have lost at 300 K. Another order, even of nearly the same energy, can halve or double a heavy mass.", "Values are capped at 50 mₑ. A heavier mass is only rough, and the interpolation's noise can make it far too light.", "These masses can depend strongly on the U, and with the same U two codes differed by a quarter in one of our tests. Real carriers in such a crystal may hop as small polarons, which are left out.", "Coordinates of k are in the reciprocal axes of the conventional cell.", "The remaining notes are on the crystal's structure and ground state.", "Nearly all the compounds of Fr from which the hull is built are copies of like elements' compounds, so a missing competing phase is likelier than usual.", "The gap in r²SCAN+U may be too narrow, but a U on Mo or W can also open a gap in a crystal that is really a metal.", "r²SCAN+U can choose the wrong magnetic order, or give one to a crystal that really has none.", "A U can give moments to a compound with one d electron that really has none, as it does the metal SrVO₃, and VO₂, whose ions really pair."], "caution": "Some of these results are doubtful; see the notes after them.", "structure": {"cell": {"a": 6.626, "c": 9.248}, "sites": [["Fr", "4b", 0, 0.5, 0], ["Mo", "2a", 0, 0, 0.2385], ["O", "2a", 0, 0, 0.0542], ["F", "2a", 0, 0, 0.4561], ["F", "8c", 0.209, 0.209, 0.2607]], "relaxed_in": "r²SCAN+U (U = 2.7 eV on Mo)", "starting_structure": "a guess, made by putting other elements into another crystal's structure, with its cell estimated from like compounds, by learned potentials and a fit to DFT's volumes"}, "values": {"electron_mass_mₑ": 11, "electron_masses_by_direction_mₑ": {"in the ab plane": 9.4, "along c": 16}, "electron_density_of_states_mass_mₑ": 7.1, "effective_density_of_conduction_states_at_300_K_per_cm3": 4.7e+20, "conduction_bottom_at": "zone-boundary point k = (0.5, 0.5, 0)", "distance_to_the_next_conduction_band_of_its_spin_eV": 0.0, "distance_to_the_conduction_bottom_of_the_other_spin_eV": 0.59, "hole_mass_mₑ": 50, "hole_masses_by_direction_mₑ": {"in the ab plane": "over 50", "along c": 43}, "hole_density_of_states_mass_mₑ": 18, "effective_density_of_valence_states_at_300_K_per_cm3": 2e+21, "valence_top_at": "Γ", "distance_to_the_next_valence_band_of_its_spin_eV": 2.39, "distance_to_the_valence_top_of_the_other_spin_eV": 2.48}, "ground_state": {"method": "r²SCAN+U", "program": "dft", "energy_above_hull_meV_per_atom": 0, "magnetic_order": "ferromagnetic", "kind_of_order_is_decided_in_this_method": false}, "notes_on_the_results": {"notes": ["The valence band comes within 0.02 eV of its top at the zone-boundary point k = (0.5, 0.5, 0) too.", "Holes, whose edge lies at Γ: 54 mₑ in the ab plane and 42.7 along c, with a harmonic mean of 49.7. Their band comes within 0.02 eV of that edge at the zone-boundary point k = (0.5, 0.5, 0), where the gap counts as direct. Their density-of-states mass, that of one band with both spins which would hold as many carriers as all their valleys do, is 18.2 mₑ. At the edge's own wavevector, the next band of its spin lies 2.50 eV lower. Among the states within 0.1 eV of the edge, that vertical distance falls to about 2.39 eV. The other spin's edge lies about 2.48 eV lower.", "The remaining notes are on the crystal's structure and ground state.", "The magnetic order is undecided, since the lowest states are too close to rank with confidence.", "The gap depends on the order: in r²SCAN+U and on the same k-points, another state, with opposed spins and no net moment, has a gap that is 0.07 eV wider."], "on_the_method": {"known_error": "We have no test on magnets or on bands as narrow as its electrons' and holes', whose masses depend strongly on the functional and the U, and whose real carriers often hop as small polarons."}}, "run_times": {"this_property": ["r²SCAN+U single point with band energies, 4 runs (9 atoms, 192 k-points, spin-polarised): from 11 s (bands at 40 k-points) to 31 s (bands at 320 k-points) on 16 vCPUs, summing to 1.7 min.", "BoltzTraP2, band interpolation and Boltzmann transport (9 atoms, 3 bands, 67 irreducible k-points): 5 s on 4 vCPUs (AMD EPYC).", "Together these used 27 vCPU-minutes."]}}